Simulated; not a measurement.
{"formula": "LiYb2OsO6", "space_group": "P2_1/c", "property": "refractive index and optical absorption", "method": {"name": "r²SCAN by independent particles, moved to HSE06's gap, without excitons, local fields, phonons or spin–orbit coupling", "program": "dft", "known_error": "We have no test on compounds of ytterbium, and in our tests on 54 other crystals with direct gaps over 1.2 eV, it missed the refractive index measured below the gap by 3% on average."}, "notes": ["Spin–orbit coupling, which is left out, splits a partly filled f shell, and may change the gap and this spectrum markedly.", "The onsets share the error of HSE06's gap. In our one test on a magnet of a 4d or 5d metal HSE06's gap was about 2 eV wider than the measured one, and in 44 magnetic insulators of 3d metals it missed by 0.7 eV on average.", "Coordinates of k are in the reciprocal axes of the conventional cell.", "The remaining notes are on the crystal's structure and ground state.", "r²SCAN binds trivalent Yb too weakly, by about 0.6 eV for each Yb atom beyond its usual error, and divalent YbCl₂ by 0.4, in our tests against measurement. It also puts Yb's filled 4f levels too high, which narrows the gap of a compound of divalent Yb or closes it.", "Beside the open 4f shell of trivalent Ce, Eu or Yb, the gap in r²SCAN usually opens at the 4f levels, and was 4 to 8 times too narrow in our tests on five oxides.", "The magnetic orders were compared without spin–orbit coupling, which is strong on Os, and can change which is lowest.", "r²SCAN can choose the wrong magnetic order, or give one to a crystal that really has none."], "caution": "Some of these results are doubtful; see the notes after them.", "structure": {"cell": {"a": 5.238, "b": 5.626, "c": 9.104, "beta": 124.18}, "sites": [["Li", "2a", 0, 0, 0], ["Yb", "4e", 0.2252, 0.079, 0.7503], ["Os", "2d", 0.5, 0, 0.5], ["O", "4e", 0.1389, 0.183, 0.4425], ["O", "4e", 0.2594, 0.7058, 0.4336], ["O", "4e", 0.3809, 0.0455, 0.2574]], "relaxed_in": "r²SCAN", "starting_structure": "a guess, made by putting other elements into another crystal's structure, and relaxing or resizing it with learned potentials"}, "values": {"refractive_index_at_long_wavelengths": 2.5, "electronic_permittivity": 6.26, "refractive_index_at_589_nm": 2.93, "refractive_index_at_589_nm_by_polarisation": {"at 7° from a": 2.39, "nearly perpendicular to the ab plane": 2.77, "along b": 3.51}, "birefringence_at_long_wavelengths": 0.569, "birefringence_at_589_nm": 1.124, "abbe_number": null, "onset_of_direct_absorption_at_1_per_μm_eV": 2.61, "onset_above_band_gap_eV": 0.15, "onset_of_direct_absorption_at_10_per_μm_eV": 2.61, "direct_absorption_at_589_nm_per_μm": 0, "efficiency_of_an_ideal_solar_cell_0.5_μm_thick_by_direct_absorption_percent": 9.5}, "ground_state": {"method": "r²SCAN", "program": "dft", "energy_above_hull_meV_per_atom": 0, "magnetic_order": "antiferromagnetic", "kind_of_order_is_decided_in_this_method": false}, "notes_on_the_results": {"notes": ["The shift to HSE06's gap, of 2.45 eV, is probably set by d or f levels. It would then be false for the other transitions, and this spectrum far from the real one.", "Every transition is moved up by 2.45 eV, which makes the least direct gap 2.61 eV, as in HSE06. The band gap in HSE06 is 2.46 eV, and without phonons nothing is absorbed between the two.", "The transition across r²SCAN's least direct gap, at a point near k = (0.17, 0.45, −0.6), is forbidden or nearly so: its Kane energy 2|p|²/m is under 0.01 eV. No transition at that point up to 3.0 eV higher has a mean Kane energy of 1 eV. But absorption is strong just above that gap, so the transition across the least direct gap doesn't describe the edge.", "Up to 10 eV, the mean ε₂, smoothed by 0.1 eV, has peaks of 16 at 2.9 eV, 2.9 at 4.2 eV and 4.0 at 6.3 eV.", "The mean index rises by 1.2388 from 656 to 486 nm, for an Abbe number of 1.6, which doesn't count, since the crystal absorbs at or near those wavelengths.", "Sunlight (AM1.5G) offers 6.7 mA/cm² above the band gap of 2.46 eV, of which a film 500 nm thick on a mirror, with no reflection at its front, absorbs 4.8 by direct transitions. With only the radiative loss of a perfect absorber with that gap, a film's efficiency would be 9.5%. That is as uncertain as the absorption near the edge.", "The shift exceeds the gap that it corrects, so the strength of the absorption near the edge is uncertain. Where that absorption is strong, the index is uncertain too, even at long wavelengths. In a magnet one shift for all transitions is crude, and those within an ion's own shell, which colour many such crystals, are missing. If p, d or f levels of Os form a band edge, spin–orbit coupling mixes them, which can brighten a weak or forbidden transition, though not one that parity forbids. r²SCAN misplaces the f levels of Yb, so the transitions from or to them are unreliable.", "HSE06 can hold up moments and open a false gap in a compound of a 4d or 5d metal that is really a metal, as many ruthenates and molybdates are.", "The remaining notes are on the crystal's structure and ground state.", "The magnetic order is undecided, since the lowest states are too close to rank with confidence."]}, "run_times": {"this_property": ["HSE06 single point with band energies (20 atoms, 36 k-points, bands at 9 k-points, spin-polarised): 28 min on 16 vCPUs (Intel Xeon).", "r²SCAN single point with independent-particle optics, with its SCF unconverged, 2 runs (20 atoms, 180 k-points, spin-polarised): 3.8 min (82 empty bands) and 4.5 min (1 k-point for the optics, 53 empty bands) on 16 vCPUs.", "r²SCAN single point with independent-particle optics, 2 runs (20 atoms, 180 k-points, spin-polarised): 9.0 min (1 k-point for the optics, 53 empty bands) and 22 min (82 empty bands, k·p interpolation between the k-points) on 32 vCPUs (Intel Xeon).", "Together these used 26 vCPU-hours."]}}